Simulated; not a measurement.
{"material": "amorphous SiO₂/largely crystalline HfO₂ with an oxide layer of 75% Lu and 25% Sr", "family": "dipole layers between amorphous silica and largely crystalline hafnia", "design": {"dopant": "Lu", "codopant": "Sr", "share": 25}, "added_cations_1e14_per_cm2": {"Lu": 5.44, "Sr": 1.81}, "method": "Learned potentials made this structure. NEP89 quenched the two films, and PET-MAD relaxed them, and then, with every mass set to 25 u, melted the middle of the stack at 5000 K, held it at 3200 K for 4.5 ps, cooled it to 1400 K in 9 ps and then to 100 K, and relaxed it. r²SCAN at 500 eV (PAW, Γ point, dipole correction) then relaxed it for up to 12 steps, towards 0.12 eV/Å. Atoms tagged 0 stayed where the potentials put them, and those tagged 2 moved as one body. The undoped stacks' and crystalline oxides' values were calculated beforehand in the DFT code, with the same PAW files. A threshold shift is the vacuum step of a blank, which is the same stack with a layer of HfO₂, less this stack's.", "check_against_measurements": "This method missed its check: for six elements, differences between mean shifts were 0.32 V off, where 0.25 was allowed and predicting no change gives 0.44. That supports a large change's direction, and not its size. The other quantities are unchecked. No measured shift was compared for Lu. Measured with Sr alone, in other stacks: the most negative of five caps of unknown dose (Kirsch et al., Applied Physics Letters, 2008), whose shifts were 0.25 to 0.6 V in size (Sivasubramani et al., VLSI Symposium 2007).", "limits": "There is no silicon channel, gate metal or fixed charge, and the layer was put at the interface by hand. The potentials have no explicit long-range electrostatics. PET-MAD's energies favour large dipoles more than r²SCAN's do, so it probably exaggerates differences between layers. The slab's free faces can set its gap. The melt's height is fixed by an assumed volume for each oxide, which the added thickness mostly repeats.", "note": "This is one small glass. Its step scatters from glass to glass by 0.6 to 1.2 V, depending on the layer, so only the mean of many is a prediction. A state's shares are as the DFT code divides it among the atoms, and another division would give other shares.", "zero_of_the_shifts": "The blank only adds HfO₂ to HfO₂, which should shift nothing, yet its vacuum step lies 0.26 ± 0.05 V from that of the stack with no layer, for an unknown cause. So the zero of these shifts is unsure by about that much, and those from the blank were mostly more negative than the measured ones.", "threshold_shift_of_all_cells_V": {"mean": -0.418, "standard_error": 0.079, "cells": 126, "mean_from_the_stack_with_no_layer": -0.154}, "r2SCAN": {"vacuum_step_hafnia_less_silica_eV": -1.055, "slab_gap_eV": 4.403, "highest_filled_state_shares": {"Si": 0.0, "O": 0.91, "Hf": 0.04, "Sr": 0.0, "Lu": 0.05}, "lowest_empty_state_shares": {"Si": 0.01, "O": 0.44, "Hf": 0.54, "Sr": 0.0, "Lu": 0.01}, "threshold_shift_V": -0.561, "largest_force_left_eV_per_angstrom": 0.103, "dopants": {"Lu": {"effective_coordination_number": 4.79, "oxygen_bond_angstrom": 2.164, "share_of_its_oxygens_on_Si": 0.5, "share_of_its_oxygens_on_Hf": 0.58}, "Sr": {"effective_coordination_number": 5.15, "oxygen_bond_angstrom": 2.481, "share_of_its_oxygens_on_Si": 0.36, "share_of_its_oxygens_on_Hf": 0.82}}, "Si_O_Si_bridges": 41, "oxygens_on_one_Si": 14, "O_O_bonds": 0}, "structure_from_the_learned_potentials": {"cell_angstrom": [10.5, 10.5, 29.0], "elements": "Si O Si O O O O O O Si O O O O Si Si O Si O Si O O O O Si O Si Si O O Si O O Si Si Si O O O Si O Si O O O Si Si Si Si O O O O O O O O O O O Si Si O O Si O O Si O O O O Hf O O O O O O O O O O O Hf Hf Hf O Hf O O O O O Hf Hf O O Hf O Hf O O O Hf O O O O Hf Hf O O Hf O O O O Hf Hf O O Hf Hf O O Hf O O Hf O O O Hf Hf O O O Hf O Hf O Hf O O Sr O Lu O Lu O O O O Lu O O Lu Lu Lu Sr O O", "tags": "1110101011001010111000011000011000001001101011011110011011100010000111001111212221121112122211122121222212112221222121112112111221111221122122221111111111111111111", "positions_angstrom": [[6.883, 8.912, 10.784], [10.163, 0.97, 10.046], [2.411, 8.745, 11.697], [9.895, 1.526, 6.202], [5.792, 3.838, 12.414], [2.95, 8.216, 5.48], [3.516, 8.797, 12.858], [3.954, 6.67, 8.904], [6.202, 1.385, 11.741], [6.754, 0.445, 12.896], [7.539, 0.433, 5.433], [5.524, 9.154, 5.405], [6.578, 9.415, 12.292], [8.316, 4.594, 7.845], [9.624, 6.718, 16.063], [4.426, 3.384, 8.728], [2.903, 1.988, 13.302], [7.242, 4.371, 9.051], [1.763, 2.3, 10.726], [0.412, 2.685, 6.745], [1.203, 8.597, 7.391], [1.874, 0.763, 8.369], [1.94, 2.366, 6.328], [7.436, 5.636, 10.067], [8.219, 6.285, 11.309], [10.326, 4.081, 6.18], [7.068, 9.426, 5.875], [8.041, 10.284, 8.474], [0.317, 2.795, 8.374], [5.632, 8.371, 9.964], [1.744, 2.666, 12.367], [9.375, 7.399, 7.425], [2.1, 6.208, 6.974], [9.219, 7.242, 5.808], [4.06, 9.236, 6.134], [2.875, 1.327, 7.179], [8.329, 0.659, 13.283], [3.12, 4.274, 8.399], [8.546, 5.795, 5.483], [7.47, 5.232, 14.224], [7.582, 6.083, 12.801], [1.636, 7.568, 6.201], [8.078, 7.87, 11.037], [5.764, 4.244, 8.374], [7.275, 3.149, 10.144], [6.002, 2.887, 11.16], [8.265, 1.59, 6.31], [4.221, 8.247, 9.169], [0.597, 6.751, 10.558], [4.635, 2.914, 10.259], [7.608, 10.139, 10.011], [0.289, 7.352, 5.275], [3.415, 0.221, 6.135], [9.836, 5.99, 11.272], [3.08, 8.804, 10.193], [9.588, 9.929, 8.139], [8.483, 4.016, 14.187], [5.992, 5.066, 14.889], [9.5, 6.134, 17.607], [7.849, 1.303, 7.889], [10.303, 8.498, 8.188], [2.657, 5.803, 8.448], [1.446, 5.868, 9.529], [7.112, 9.356, 7.507], [8.732, 4.411, 6.301], [4.313, 8.902, 7.685], [8.168, 8.371, 5.273], [0.936, 1.698, 9.42], [1.988, 4.254, 12.622], [0.048, 8.04, 9.732], [4.19, 2.051, 7.825], [7.878, 3.098, 5.809], [3.267, 9.108, 14.835], [4.812, 7.778, 15.445], [0.731, 6.178, 19.896], [2.744, 5.989, 17.631], [0.693, 4.239, 23.726], [2.366, 0.671, 17.96], [4.194, 4.239, 23.726], [0.694, 9.488, 23.726], [9.446, 1.83, 21.716], [4.549, 8.095, 19.059], [2.167, 7.602, 15.127], [7.694, 9.487, 23.725], [7.964, 9.824, 18.381], [4.342, 6.075, 16.266], [5.917, 1.944, 19.691], [4.195, 9.488, 23.726], [3.932, 9.834, 18.346], [5.945, 9.805, 21.906], [5.943, 1.832, 21.716], [9.445, 9.805, 21.905], [8.17, 6.341, 15.327], [1.756, 10.439, 15.504], [2.611, 6.926, 19.401], [2.444, 8.337, 23.297], [4.191, 7.048, 23.664], [4.336, 3.038, 19.61], [9.445, 3.088, 23.299], [4.394, 2.324, 15.728], [4.195, 5.673, 22.196], [7.696, 4.238, 23.727], [7.697, 7.046, 23.666], [4.196, 1.798, 23.673], [9.329, 6.966, 19.519], [2.444, 4.557, 21.908], [5.739, 5.763, 17.705], [0.749, 2.775, 15.762], [9.445, 4.552, 21.904], [5.945, 3.088, 23.299], [9.445, 8.337, 23.297], [4.022, 0.5, 20.045], [0.694, 7.046, 23.67], [4.196, 0.426, 22.2], [2.439, 7.083, 21.712], [4.159, 5.825, 20.137], [0.695, 1.797, 23.672], [5.825, 0.575, 18.196], [5.933, 6.651, 19.498], [2.454, 1.76, 16.172], [2.446, 1.835, 21.718], [7.515, 2.931, 19.232], [9.434, 1.955, 19.471], [2.444, 3.09, 23.301], [0.732, 1.163, 20.083], [7.268, 9.84, 16.512], [2.582, 2.016, 19.534], [5.946, 4.555, 21.908], [5.945, 7.081, 21.714], [6.024, 0.977, 16.136], [7.734, 5.743, 20.053], [2.368, 3.098, 17.825], [10.056, 3.523, 18.507], [7.696, 0.423, 22.199], [0.694, 5.675, 22.196], [9.856, 8.288, 16.019], [7.374, 8.04, 19.071], [7.695, 1.796, 23.668], [0.696, 0.425, 22.199], [9.507, 0.641, 17.907], [7.697, 5.672, 22.197], [9.448, 7.08, 21.714], [5.944, 8.338, 23.296], [2.446, 9.809, 21.909], [2.166, 8.672, 18.456], [7.024, 8.423, 14.685], [5.866, 0.31, 14.222], [0.932, 4.495, 17.265], [7.571, 2.176, 16.018], [4.293, 3.529, 13.874], [0.206, 5.676, 15.424], [3.235, 5.006, 14.978], [1.235, 9.76, 11.986], [1.604, 7.22, 11.793], [9.373, 2.277, 14.721], [0.262, 2.109, 12.908], [9.753, 8.765, 18.843], [0.584, 9.622, 17.303], [10.062, 0.391, 11.936], [1.659, 5.942, 13.895], [7.697, 4.304, 17.358], [7.751, 0.497, 20.061], [4.239, 10.161, 16.379]]}, "structure_after_r2SCAN": {"cell_angstrom": [10.5, 10.5, 29.0], "elements": "Si O Si O O O O O O Si O O O O Si Si O Si O Si O O O O Si O Si Si O O Si O O Si Si Si O O O Si O Si O O O Si Si Si Si O O O O O O O O O O O Si Si O O Si O O Si O O O O Hf O O O O O O O O O O O Hf Hf Hf O Hf O O O O O Hf Hf O O Hf O Hf O O O Hf O O O O Hf Hf O O Hf O O O O Hf Hf O O Hf Hf O O Hf O O Hf O O O Hf Hf O O O Hf O Hf O Hf O O Sr O Lu O Lu O O O O Lu O O Lu Lu Lu Sr O O", "tags": "1110101011001010111000011000011000001001101011011110011011100010000111001111212221121112122211122121222212112221222121112112111221111221122122221111111111111111111", "positions_angstrom": [[6.877, 8.89, 10.737], [10.157, 0.931, 10.017], [2.402, 8.745, 11.615], [9.895, 1.526, 6.202], [5.938, 3.57, 12.446], [2.95, 8.216, 5.48], [3.562, 8.824, 12.726], [3.954, 6.67, 8.904], [6.078, 1.201, 11.425], [6.611, 0.439, 12.722], [7.539, 0.433, 5.433], [5.524, 9.154, 5.405], [6.548, 9.352, 12.249], [8.316, 4.594, 7.845], [9.424, 6.85, 15.858], [4.426, 3.384, 8.728], [2.62, 2.253, 13.446], [7.241, 4.345, 9.027], [1.755, 2.221, 10.735], [0.412, 2.685, 6.745], [1.203, 8.597, 7.391], [1.874, 0.763, 8.369], [1.94, 2.366, 6.328], [7.419, 5.624, 10.006], [8.204, 6.29, 11.221], [10.326, 4.081, 6.18], [7.068, 9.426, 5.875], [8.041, 10.284, 8.474], [0.317, 2.795, 8.374], [5.618, 8.368, 9.934], [1.479, 2.703, 12.315], [9.375, 7.399, 7.425], [2.1, 6.208, 6.974], [9.219, 7.242, 5.808], [4.06, 9.236, 6.134], [2.875, 1.327, 7.179], [8.15, 0.732, 13.133], [3.12, 4.274, 8.399], [8.546, 5.795, 5.483], [7.353, 5.302, 14.086], [7.454, 6.078, 12.64], [1.636, 7.568, 6.201], [8.092, 7.871, 10.936], [5.764, 4.244, 8.374], [7.286, 3.105, 10.09], [6.014, 2.778, 11.078], [8.265, 1.59, 6.31], [4.207, 8.247, 9.15], [0.586, 6.727, 10.515], [4.612, 2.992, 10.276], [7.638, 10.126, 10.013], [0.289, 7.352, 5.275], [3.415, 0.221, 6.135], [9.816, 6.008, 11.251], [3.037, 8.833, 10.107], [9.588, 9.929, 8.139], [8.374, 4.105, 14.171], [5.842, 5.164, 14.677], [9.27, 6.21, 17.378], [7.849, 1.303, 7.889], [10.303, 8.498, 8.188], [2.657, 5.803, 8.448], [1.404, 5.845, 9.472], [7.112, 9.356, 7.507], [8.732, 4.411, 6.301], [4.313, 8.902, 7.685], [8.168, 8.371, 5.273], [0.927, 1.68, 9.416], [1.441, 4.3, 12.342], [0.045, 8.044, 9.728], [4.19, 2.051, 7.825], [7.878, 3.098, 5.809], [2.894, 9.181, 14.607], [4.297, 7.751, 15.398], [0.475, 6.228, 19.625], [2.393, 6.057, 17.391], [0.44, 4.282, 23.418], [2.177, 0.764, 17.631], [3.942, 4.282, 23.418], [0.441, 9.531, 23.419], [9.193, 1.873, 21.409], [4.288, 8.132, 18.77], [1.714, 7.745, 14.694], [7.442, 9.53, 23.418], [7.691, 9.858, 18.063], [4.003, 6.022, 16.165], [5.665, 1.96, 19.39], [3.943, 9.531, 23.418], [3.692, 9.88, 18.045], [5.692, 9.848, 21.599], [5.69, 1.875, 21.409], [9.193, 9.848, 21.598], [7.965, 6.504, 15.121], [1.454, 10.574, 15.254], [2.342, 7.022, 19.168], [2.191, 8.38, 22.989], [3.938, 7.091, 23.356], [4.095, 3.056, 19.293], [9.193, 3.131, 22.991], [4.254, 2.415, 15.669], [3.942, 5.716, 21.888], [7.444, 4.281, 23.419], [7.444, 7.089, 23.359], [3.943, 1.841, 23.366], [9.07, 7.054, 19.25], [2.191, 4.6, 21.6], [5.492, 5.737, 17.475], [0.454, 2.892, 15.548], [9.193, 4.595, 21.596], [5.692, 3.13, 22.992], [9.193, 8.38, 22.99], [3.778, 0.538, 19.743], [0.442, 7.089, 23.363], [3.943, 0.469, 21.893], [2.186, 7.126, 21.405], [3.887, 5.875, 19.837], [0.443, 1.84, 23.364], [5.63, 0.521, 17.936], [5.678, 6.702, 19.221], [2.197, 1.908, 15.809], [2.194, 1.878, 21.41], [7.259, 2.959, 18.975], [9.167, 1.976, 19.197], [2.192, 3.132, 22.993], [0.484, 1.16, 19.751], [7.025, 9.826, 16.175], [2.334, 2.069, 19.208], [5.693, 4.598, 21.6], [5.693, 7.124, 21.407], [5.8, 0.984, 15.898], [7.484, 5.804, 19.765], [2.118, 3.193, 17.521], [9.788, 3.571, 18.294], [7.443, 0.466, 21.891], [0.441, 5.718, 21.889], [9.705, 8.408, 15.878], [7.119, 8.061, 18.708], [7.442, 1.839, 23.361], [0.443, 0.468, 21.892], [9.204, 0.73, 17.574], [7.444, 5.715, 21.889], [9.195, 7.123, 21.407], [5.692, 8.381, 22.989], [2.193, 9.852, 21.601], [1.918, 8.761, 18.217], [6.414, 8.307, 14.521], [5.598, 0.466, 13.951], [0.622, 4.571, 17.048], [7.299, 2.223, 15.818], [4.372, 3.532, 13.867], [-0.029, 5.775, 15.233], [3.061, 5.004, 14.713], [1.238, 9.752, 11.988], [1.63, 7.215, 11.695], [9.126, 2.256, 14.571], [0.059, 1.991, 12.792], [9.492, 8.868, 18.634], [0.342, 9.788, 17.138], [9.93, 0.226, 11.856], [1.42, 5.911, 13.688], [7.494, 4.361, 17.135], [7.507, 0.519, 19.765], [4.004, 10.19, 16.079]]}, "run_times": ["melt and quench of 2 cells with the learned potential PET-MAD, 64 runs (163 atoms): 2,035 to 5,457 s each on 4 vCPUs (AMD EPYC, Intel Xeon).", "r²SCAN relaxation, 127 runs (163 atoms): 138 to 1,285 s each on 16 vCPUs (AMD EPYC, Intel Xeon).", "HSE06 single point, 4 runs (163 atoms): 678 to 1,212 s each on 16 vCPUs (Intel Xeon)."]}